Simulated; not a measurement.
{"material": "amorphous SiO₂/largely crystalline HfO₂ with an oxide layer of 75% Sc and 25% Zr", "family": "dipole layers between amorphous silica and largely crystalline hafnia", "design": {"dopant": "Sc", "codopant": "Zr", "share": 25}, "added_cations_1e14_per_cm2": {"Sc": 5.44, "Zr": 1.81}, "method": "Learned potentials made this structure. NEP89 quenched the two films, and PET-MAD relaxed them, and then, with every mass set to 25 u, melted the middle of the stack at 5000 K, held it at 3200 K for 4.5 ps, cooled it to 1400 K in 9 ps and then to 100 K, and relaxed it. r²SCAN at 500 eV (PAW, Γ point, dipole correction) then relaxed it for up to 12 steps, towards 0.12 eV/Å. Atoms tagged 0 stayed where the potentials put them, and those tagged 2 moved as one body. The undoped stacks' and crystalline oxides' values were calculated beforehand in the DFT code, with the same PAW files. A threshold shift is the vacuum step of a blank, which is the same stack with a layer of HfO₂, less this stack's.", "check_against_measurements": "This method missed its check: for six elements, differences between mean shifts were 0.32 V off, where 0.25 was allowed and predicting no change gives 0.44. That supports a large change's direction, and not its size. The other quantities are unchecked. Measured with Sc alone, in other stacks: −0.05 V for a whole film of its oxide, with fixed charge taken out (Adachi et al., ECS Transactions 11(4), 157, 2007). No measured shift was compared for Zr.", "limits": "There is no silicon channel, gate metal or fixed charge, and the layer was put at the interface by hand. The potentials have no explicit long-range electrostatics. PET-MAD's energies favour large dipoles more than r²SCAN's do, so it probably exaggerates differences between layers. The slab's free faces can set its gap. The melt's height is fixed by an assumed volume for each oxide, which the added thickness mostly repeats.", "note": "This is one small glass. Its step scatters from glass to glass by 0.6 to 1.2 V, depending on the layer, so only the mean of many is a prediction. A state's shares are as the DFT code divides it among the atoms, and another division would give other shares.", "zero_of_the_shifts": "The blank only adds HfO₂ to HfO₂, which should shift nothing, yet its vacuum step lies 0.26 ± 0.05 V from that of the stack with no layer, for an unknown cause. So the zero of these shifts is unsure by about that much, and those from the blank were mostly more negative than the measured ones. This layer's mean shift is negative from the blank and positive from the stack with no layer, so the calculation doesn't show which way it moves a threshold.", "threshold_shift_of_all_cells_V": {"mean": -0.124, "standard_error": 0.065, "cells": 127, "mean_from_the_stack_with_no_layer": 0.14}, "r2SCAN": {"vacuum_step_hafnia_less_silica_eV": -2.862, "slab_gap_eV": 3.736, "highest_filled_state_shares": {"Si": 0.03, "O": 0.95, "Hf": 0.0, "Sc": 0.02, "Zr": 0.0}, "lowest_empty_state_shares": {"Si": 0.0, "O": 0.4, "Hf": 0.6, "Sc": 0.0, "Zr": 0.0}, "threshold_shift_V": 0.46, "largest_force_left_eV_per_angstrom": 0.401, "dopants": {"Sc": {"effective_coordination_number": 4.7, "oxygen_bond_angstrom": 2.051, "share_of_its_oxygens_on_Si": 0.46, "share_of_its_oxygens_on_Hf": 0.46}, "Zr": {"effective_coordination_number": 4.75, "oxygen_bond_angstrom": 2.059, "share_of_its_oxygens_on_Si": 0.5, "share_of_its_oxygens_on_Hf": 0.2}}, "Si_O_Si_bridges": 39, "oxygens_on_one_Si": 18, "O_O_bonds": 0}, "structure_from_the_learned_potentials": {"cell_angstrom": [10.5, 10.5, 29.0], "elements": "Si O O O O O Si Si Si O O Si O O O O Si O Si O O Si Si O O O Si O O Si O O Si Si O Si O Si O O Si Si Si O O O O O Si O O O O O O O O O Si O O O Si O Si O Si O O O Si O Hf Hf Hf O O O O O O O O O O O O Hf Hf Hf O O Hf Hf Hf O Hf Hf O Hf Hf O O O O O Hf O O O Hf Hf O Hf O O O Hf O Hf O O O O O O O O Hf O O O O O O Hf Hf Hf O Hf O O O O O O Sc Sc O O Sc Sc O Zr O O O Sc O O Zr O O O Sc", "tags": "111000101110100101011000000101000111100011001001010100101011011010010101222211222112211111121122212121211122111121112212211112222212212122211122111111111111111111111", "positions_angstrom": [[9.641, 6.401, 10.95], [8.952, 5.306, 9.927], [6.214, 9.689, 11.956], [1.648, 9.165, 5.656], [3.771, 7.743, 5.278], [7.476, 1.032, 5.919], [4.958, 7.418, 14.761], [8.667, 5.42, 8.333], [4.545, 2.583, 13.594], [1.481, 1.338, 12.057], [3.182, 7.053, 9.876], [5.131, 8.196, 6.065], [9.814, 0.081, 12.779], [7.151, 5.95, 8.213], [3.136, 3.356, 7.222], [9.738, 8.904, 16.617], [9.757, 3.975, 6.31], [4.71, 5.868, 15.289], [4.71, 3.02, 7.194], [2.228, 5.556, 11.756], [1.907, 4.559, 9.278], [0.182, 9.459, 6.272], [2.316, 7.725, 5.975], [6.136, 0.165, 7.942], [9.752, 8.157, 5.935], [8.655, 4.036, 7.499], [6.038, 0.501, 6.382], [10.353, 0.468, 10.228], [9.465, 2.635, 5.505], [2.393, 9.036, 15.078], [4.958, 1.707, 6.256], [1.26, 6.576, 5.556], [10.224, 6.617, 6.12], [5.029, 0.202, 11.671], [0.925, 3.419, 13.756], [1.983, 5.949, 10.232], [7.58, 10.111, 17.222], [5.891, 5.716, 7.224], [1.317, 1.88, 8.523], [0.708, 3.971, 7.027], [5.845, 1.301, 9.176], [2.479, 0.569, 13.054], [0.189, 0.71, 8.682], [9.818, 6.382, 7.692], [9.672, 0.836, 15.457], [0.458, 9.828, 7.848], [9.933, 0.17, 5.557], [7.071, 1.68, 10.145], [9.016, 1.282, 6.273], [5.8, 8.328, 15.776], [6.062, 6.858, 6.05], [9.525, 2.506, 11.816], [9.345, 1.273, 7.893], [4.539, 5.926, 8.115], [3.608, 10.251, 12.256], [2.402, 7.455, 7.585], [3.269, 1.646, 14.009], [9.585, 5.311, 5.382], [10.414, 1.124, 11.7], [1.718, 9.984, 13.954], [4.741, 8.423, 7.636], [4.76, 0.528, 10.121], [0.424, 7.845, 16.756], [5.104, 2.772, 8.738], [8.885, 0.328, 14.112], [5.697, 9.625, 5.559], [1.774, 3.389, 8.092], [0.556, 6.763, 10.234], [5.662, 4.224, 6.624], [5.274, 3.076, 14.987], [3.788, 7.325, 8.392], [5.389, 1.668, 12.494], [4.408, 4.468, 23.282], [7.908, 9.72, 23.3], [6.158, 1.803, 22.185], [7.908, 0.688, 21.907], [1.192, 8.174, 18.16], [4.749, 2.084, 17.876], [6.16, 8.426, 23.669], [4.409, 3.215, 21.697], [7.912, 8.469, 21.714], [4.184, 4.659, 18.185], [6.403, 9.713, 19.737], [6.156, 5.615, 23.714], [6.155, 0.369, 23.721], [4.106, 3.942, 12.909], [1.536, 4.484, 19.073], [4.501, 8.615, 19.513], [9.471, 0.668, 17.487], [7.739, 8.377, 16.098], [9.799, 7.338, 20.073], [4.408, 0.687, 21.9], [0.833, 6.258, 19.2], [0.875, 2.674, 19.275], [4.408, 9.722, 23.297], [0.908, 0.689, 21.9], [0.908, 4.469, 23.287], [7.983, 3.334, 19.585], [4.411, 8.467, 21.713], [3.931, 3.74, 16.473], [7.907, 4.467, 23.285], [9.127, 4.746, 18.88], [2.658, 0.372, 23.718], [7.438, 4.105, 13.117], [9.393, 9.839, 19.279], [2.382, 7.191, 20.112], [2.66, 7.058, 22.194], [9.655, 3.176, 23.66], [4.675, 10.042, 17.997], [9.641, 2.132, 20.13], [4.596, 3.277, 19.59], [0.875, 9.32, 19.768], [9.661, 8.428, 23.67], [7.941, 8.39, 19.577], [4.468, 7.323, 18.127], [2.805, 9.866, 19.672], [7.909, 5.943, 21.902], [9.658, 1.806, 22.189], [7.711, 7.237, 17.877], [9.66, 7.059, 22.195], [2.66, 5.616, 23.715], [0.923, 0.552, 18.505], [6.146, 1.938, 20.06], [1.364, 7.836, 15.464], [2.788, 2.096, 19.882], [2.66, 3.176, 23.652], [0.904, 3.216, 21.703], [9.659, 0.371, 23.722], [2.658, 1.805, 22.183], [7.908, 3.216, 21.7], [2.454, 2.395, 16.932], [9.658, 5.616, 23.715], [0.91, 5.94, 21.901], [0.045, 6.319, 17.184], [0.909, 8.466, 21.713], [6.282, 0.682, 18.37], [0.908, 9.722, 23.296], [6.159, 7.058, 22.193], [6.157, 3.174, 23.654], [2.993, 0.629, 17.917], [6.196, 7.223, 20.088], [2.37, 4.557, 15.569], [4.41, 5.941, 21.896], [2.658, 8.428, 23.667], [2.634, 9.987, 16.341], [9.487, 4.177, 15.373], [2.426, 4.773, 13.449], [5.87, 6.019, 18.325], [10.379, 2.571, 17.498], [8.174, 9.335, 14.28], [7.372, 8.299, 12.614], [8.748, 5.292, 16.923], [8.035, 6.499, 15.238], [6.576, 5.115, 14.704], [8.617, 7.589, 11.311], [6.0, 7.015, 13.525], [6.274, 4.456, 19.649], [7.39, 2.327, 11.972], [7.832, 1.448, 13.678], [7.909, 1.955, 18.073], [9.558, 4.028, 13.34], [6.752, 4.767, 16.717], [3.616, 8.215, 14.383], [9.935, 5.651, 12.383], [0.838, 3.227, 15.806]]}, "structure_after_r2SCAN": {"cell_angstrom": [10.5, 10.5, 29.0], "elements": "Si O O O O O Si Si Si O O Si O O O O Si O Si O O Si Si O O O Si O O Si O O Si Si O Si O Si O O Si Si Si O O O O O Si O O O O O O O O O Si O O O Si O Si O Si O O O Si O Hf Hf Hf O O O O O O O O O O O O Hf Hf Hf O O Hf Hf Hf O Hf Hf O Hf Hf O O O O O Hf O O O Hf Hf O Hf O O O Hf O Hf O O O O O O O O Hf O O O O O O Hf Hf Hf O Hf O O O O O O Sc Sc O O Sc Sc O Zr O O O Sc O O Zr O O O Sc", "tags": "111000101110100101011000000101000111100011001001010100101011011010010101222211222112211111121122212121211122111121112212211112222212212122211122111111111111111111111", "positions_angstrom": [[9.731, 6.168, 10.943], [9.04, 5.138, 9.875], [6.023, 9.182, 11.47], [1.648, 9.165, 5.656], [3.771, 7.743, 5.278], [7.476, 1.032, 5.919], [5.006, 6.763, 14.31], [8.667, 5.42, 8.333], [4.352, 1.869, 13.434], [1.329, 0.805, 12.273], [3.235, 7.017, 9.9], [5.131, 8.196, 6.065], [9.6, -0.519, 12.565], [7.151, 5.95, 8.213], [3.136, 3.356, 7.222], [9.9, 7.781, 16.242], [9.757, 3.975, 6.31], [4.457, 5.232, 14.524], [4.71, 3.02, 7.194], [2.489, 5.39, 11.844], [1.984, 4.488, 9.323], [0.182, 9.459, 6.272], [2.316, 7.725, 5.975], [6.136, 0.165, 7.942], [9.752, 8.157, 5.935], [8.655, 4.036, 7.499], [6.038, 0.501, 6.382], [10.338, 0.361, 10.195], [9.465, 2.635, 5.505], [2.426, 8.192, 14.812], [4.958, 1.707, 6.256], [1.26, 6.576, 5.556], [10.224, 6.617, 6.12], [4.848, -0.255, 11.376], [0.936, 3.218, 13.682], [2.144, 5.822, 10.333], [7.732, 9.031, 16.977], [5.891, 5.716, 7.224], [1.317, 1.88, 8.523], [0.708, 3.971, 7.027], [5.752, 1.255, 9.166], [2.383, -0.158, 12.978], [0.189, 0.71, 8.682], [9.818, 6.382, 7.692], [9.702, -0.147, 15.277], [0.458, 9.828, 7.848], [9.933, 0.17, 5.557], [6.942, 1.482, 10.217], [9.016, 1.282, 6.273], [5.902, 7.178, 15.6], [6.062, 6.858, 6.05], [9.449, 2.035, 12.062], [9.345, 1.273, 7.893], [4.539, 5.926, 8.115], [3.429, 9.722, 11.94], [2.402, 7.455, 7.585], [3.215, 0.822, 14.02], [9.585, 5.311, 5.382], [10.315, 0.684, 11.753], [1.64, 9.152, 13.771], [4.741, 8.423, 7.636], [4.567, 0.434, 9.959], [0.6, 6.744, 16.431], [5.104, 2.772, 8.738], [8.769, -0.483, 13.987], [5.697, 9.625, 5.559], [1.774, 3.389, 8.092], [0.692, 6.568, 10.395], [5.662, 4.224, 6.624], [5.182, 2.414, 14.746], [3.788, 7.325, 8.392], [5.291, 0.992, 12.43], [4.546, 3.331, 23.081], [8.046, 8.584, 23.099], [6.295, 0.667, 21.984], [8.046, -0.448, 21.707], [1.316, 7.054, 17.868], [4.882, 0.98, 17.674], [6.297, 7.29, 23.469], [4.546, 2.078, 21.496], [8.049, 7.333, 21.514], [4.276, 3.55, 18.096], [6.571, 8.598, 19.492], [6.293, 4.479, 23.514], [6.292, -0.767, 23.52], [3.79, 3.129, 12.691], [1.624, 3.373, 18.882], [4.664, 7.544, 19.317], [9.616, -0.382, 17.274], [7.872, 7.347, 15.785], [9.928, 6.188, 19.86], [4.546, -0.449, 21.699], [0.909, 5.136, 18.88], [1.031, 1.54, 19.048], [4.545, 8.586, 23.096], [1.045, -0.448, 21.7], [1.045, 3.333, 23.087], [8.149, 2.224, 19.381], [4.548, 7.331, 21.513], [3.957, 2.569, 16.431], [8.044, 3.331, 23.085], [9.204, 3.688, 18.631], [2.795, -0.764, 23.517], [7.391, 3.433, 13.089], [9.539, 8.672, 19.031], [2.395, 6.093, 19.887], [2.797, 5.921, 21.994], [9.792, 2.039, 23.46], [4.796, 8.943, 17.779], [9.783, 1.022, 19.921], [4.762, 2.141, 19.425], [1.035, 8.13, 19.542], [9.798, 7.292, 23.47], [8.105, 7.259, 19.353], [4.54, 6.23, 17.973], [2.946, 8.734, 19.485], [8.046, 4.807, 21.701], [9.795, 0.67, 21.988], [7.838, 6.196, 17.624], [9.797, 5.922, 21.995], [2.797, 4.48, 23.514], [1.05, -0.576, 18.349], [6.294, 0.793, 19.863], [1.625, 6.788, 15.159], [2.948, 0.963, 19.698], [2.797, 2.04, 23.452], [1.041, 2.079, 21.503], [9.796, -0.765, 23.521], [2.796, 0.668, 21.983], [8.045, 2.08, 21.499], [2.474, 1.31, 16.879], [9.795, 4.48, 23.515], [1.047, 4.804, 21.7], [0.159, 5.223, 16.843], [1.046, 7.33, 21.513], [6.428, -0.433, 18.138], [1.045, 8.586, 23.095], [6.296, 5.922, 21.993], [6.294, 2.038, 23.454], [3.102, -0.471, 17.769], [6.334, 6.114, 19.893], [2.516, 3.584, 15.616], [4.547, 4.804, 21.696], [2.796, 7.292, 23.467], [2.607, 9.001, 16.17], [9.499, 3.131, 15.335], [2.608, 4.43, 13.508], [5.938, 4.934, 18.177], [10.49, 1.484, 17.31], [8.126, 8.484, 14.06], [7.261, 7.877, 12.21], [8.729, 4.311, 16.72], [8.186, 5.457, 14.944], [6.411, 4.393, 14.496], [8.722, 7.409, 11.114], [6.133, 6.462, 13.16], [6.431, 3.319, 19.435], [7.341, 1.65, 12.113], [7.597, 0.561, 13.755], [8.022, 0.874, 17.868], [9.556, 3.708, 13.35], [6.629, 3.944, 16.454], [3.805, 7.79, 14.053], [9.834, 5.368, 12.368], [0.895, 2.379, 15.617]]}, "run_times": ["melt and quench of 2 cells with the learned potential PET-MAD, 64 runs (165 atoms): 1,986 to 4,777 s each on 4 vCPUs (AMD EPYC, Intel Xeon).", "r²SCAN relaxation, 128 runs (165 atoms): 116 to 967 s each on 16 vCPUs (AMD EPYC, Intel Xeon).", "HSE06 single point, 4 runs (165 atoms): 430 to 681 s each on 16 vCPUs (AMD EPYC)."]}